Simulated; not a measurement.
{"formula": "BaCr5S8", "space_group": "C2/m", "property": "altermagnetism and spin splitting", "method": {"name": "r²SCAN", "program": "dft", "known_error": "Its classing of a given order agreed with a second analysis for all 137 antiferromagnets in our tests, so it is as sure as the calculated order and structure."}, "notes": ["These values belong to the calculated collinear order, which may well not be the real one, and another order would have others.", "The remaining notes are on the crystal's structure and ground state.", "Without a U, r²SCAN can turn an insulating sulfide or selenide with moments into a metal, as r²SCAN did GaV₄S₈ in our tests, though most such metals had no gap in HSE06 either.", "r²SCAN can give a metal moments that are too large, or that the real one lacks, and can choose the wrong order.", "r²SCAN's large moments on Cr made several metals' volumes over 5% too large in our tests.", "r²SCAN puts the magnetic metals Cr, Fe and Co too low in energy beside many of their compounds, so this crystal's energy above the hull may be too high."], "caution": "The crystal's structure or ground state is in some doubt; see the notes after the results.", "structure": {"cell": {"a": 17.494, "b": 3.574, "c": 8.576, "beta": 105.42}, "sites": [["Ba", "2a", 0, 0, 0], ["Cr", "2d", 0, 0.5, 0.5], ["Cr", "4i", 0.1568, 0, 0.4711], ["Cr", "4i", 0.2056, 0, 0.8384], ["S", "4i", 0.0739, 0, 0.653], ["S", "4i", 0.2642, 0, 0.3445], ["S", "4i", 0.3359, 0, 0.0136], ["S", "4i", 0.4182, 0, 0.6856]], "relaxed_in": "r²SCAN", "starting_structure": "a calculated one from the Alexandria database"}, "values": {"is_altermagnet": false, "largest_spin_moment_within_a_sphere_μB": 2.9}, "ground_state": {"method": "r²SCAN", "program": "dft", "energy_above_hull_meV_per_atom": 23, "magnetic_order": "antiferromagnetic", "kind_of_order_is_decided_in_this_method": false}, "notes_on_the_results": {"notes": ["In the calculated order, spins are parallel out to 3.04 Å, and opposed in all of the Cr3–Cr3 pairs at 3.32 Å and in all of the Cr1–Cr2 pairs at 3.34 Å. An element's sites are numbered as they come in the structure. The real crystal's pattern can be another.", "It isn't an altermagnet, since a translation takes one spin's atoms to the other's, which makes the two spins' bands the same at every k-point. None of the orders that were searched is one.", "The remaining notes are on the crystal's structure and ground state.", "The magnetic order is undecided, since the lowest states are too close to rank with confidence.", "The ground state's Fermi level lies about 0.1 eV above a gap of about 0.9 eV, with 2 electrons between them for every 28 atoms."]}}